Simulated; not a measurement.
{"formula": "Sr3Zn2Si2", "space_group": "C2/m", "property": "orbital make-up of the electronic states", "method": {"name": "r²SCAN, with Löwdin's projections of the states", "program": "our DFT code", "known_error": "In our tests on 61 crystals, our DFT code and VASP agreed within 0.05 eV on a centre and 1 point on a share nine times in ten, but another choice of orbitals often changes a share by 10 to 60% of itself, and typically moves a centre by 0.1 eV, or by 0.3 for an early metal's d and 0.7 for a metal's p."}, "notes": ["Our DFT code projects the states on free atoms' orbitals, made orthogonal by Löwdin's method, and our own script averages over energy, so counts and shares are approximate.", "A shell's centre is the mean energy of the middle 80% of its filled states, over all its element's atoms, and its marks are the means around their 10% and 90% points. Its count includes its share of the bonds, so a formally empty shell has one too.", "In our tests against measurement (in arXiv:1505.05245 and arXiv:2007.11150), r²SCAN put the d states of Zn and Cd 1.6 to 3.2 eV too high.", "Energies are from the Fermi level, and states are counted down to −17 eV. A shell may have gaps between its marks, so its centre is a mean and needn't be a level. Weight in a distant band can pull a mark far out, and the centre too.", "Densities of states are of both spins, and are converged to about 5%, except beside narrow peaks and in dips. Those at the Fermi level are averaged over about 0.1 eV, so beside a steep edge they take in its tail.", "The rest of the states lies in shells that aren't named, such as most elements' outer s, or in no orbital, as between the atoms. Most metals' empty p shells aren't projected on, so their neighbours' counts and shares take in part of that weight.", "The empty d shell of Sr is projected on for the shares, and not for the counts.", "The d shell of Sr is wide enough to take in part of the neighbours' states, so its weight at the Fermi level can be too high."], "values": {"filled_shells": {"Zn 3d": {"electrons_per_atom": 10.0, "centre_eV": -7.5, "lower_mark_eV": -7.7, "upper_mark_eV": -7.2}, "Si 3p": {"electrons_per_atom": 3.9, "centre_eV": -1.95, "lower_mark_eV": -4.7, "upper_mark_eV": -0.6}}, "states_at_the_fermi_level_per_eV_per_atom": 0.52, "mean_states_per_eV_per_atom_in_ranges_from_the_fermi_level": {"−1.5 to 0 eV": 0.49, "−0.3 to 0 eV": 0.39, "0 to 0.3 eV": 0.61, "0 to 1.5 eV": 0.5}, "shares_at_the_fermi_level_percent": {"Sr 4d": 46, "Si 3p": 24, "the rest": 30}, "states_at_the_fermi_level_per_eV_per_atom_of_its_element": {"Sr 4d": 0.56, "Zn 3d": 0.007, "Si 3p": 0.43}}, "structure": {"cell": {"a": 11.492, "b": 4.715, "c": 7.46, "beta": 111.75}, "sites": [["Sr", "2a", 0, 0, 0], ["Sr", "4i", 0.1738, 0, 0.6236], ["Zn", "4i", 0.3072, 0, 0.0766], ["Si", "4i", 0.4809, 0, 0.6544]], "relaxed_in": "r²SCAN", "starting_structure": "a calculated one from the Alexandria database"}, "ground_state": {"method": "r²SCAN", "program": "our DFT code", "energy_above_hull_meV_per_atom": 84, "magnetic_order": "none"}, "notes_on_the_results": {"notes": ["Within 1.5 eV of the Fermi level the density of states, per eV and atom and averaged over about 0.1 eV, is highest (0.79) at −0.75 eV. It stays above half of that from −1.18 to −0.53 eV. Within 1.5 eV of the Fermi level it is lowest (0.31) at −0.35 eV."]}, "run_times": {"this_property": ["Our DFT code, r²SCAN single point with density of states, 2 runs (7 atoms, 320 k-points, 2,250-point k-mesh for the density of states): 36 to 39 s each on 16 vCPUs (AMD EPYC).", "Of these, the runs added for the analysis of the shells (methods run: r²SCAN) used 9.6 vCPU-minutes.", "Of these, the runs added for the analysis of the Fermi level (methods run: r²SCAN) used 10 vCPU-minutes.", "A calculation may also rest on runs that weren't added for it."]}}